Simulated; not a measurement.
{"formula": "Bi4SnSe7", "space_group": "P-3m1", "property": "refractive index and optical absorption", "method": {"name": "r²SCAN with spin–orbit coupling, by independent particles, with the shift that would give HSE06's gap without the coupling, and without excitons, local fields or phonons", "program": "dft"}, "notes": ["Optical spectrum by independent particles, in the DFT code with r²SCAN and spin–orbit coupling, on the structure that r²SCAN+rVV10 relaxed, without excitons, local fields or phonons. Each transition is smeared by 0.1 eV, which limits how well an onset is placed.", "The remaining notes are on the crystal's structure and ground state.", "Without spin–orbit coupling, the gap in r²SCAN+rVV10 of a compound of Pb, Bi or Po can be far wider than the real one, as it is in PbTe and Bi₂Te₃.", "With spin–orbit coupling a gap in r²SCAN+rVV10 is usually too narrow, so it needn't be nearer the real one than the gap without."], "caution": "Some of these results are doubtful; see the notes after them.", "structure": {"cell": {"a": 4.157, "c": 23.003}, "sites": [["Bi", "2d", "1/3", "2/3", 0.1612], ["Bi", "2d", "1/3", "2/3", 0.4162], ["Sn", "1a", 0, 0, 0], ["Se", "1b", 0, 0, 0.5], ["Se", "2c", 0, 0, 0.2281], ["Se", "2d", "1/3", "2/3", 0.6511], ["Se", "2d", "1/3", "2/3", 0.9236]], "relaxed_in": "r²SCAN+rVV10", "starting_structure": "a calculated one from the Alexandria database"}, "values": {"refractive_index_at_589_nm": null, "onset_of_direct_absorption_at_1_per_μm_eV": null}, "ground_state": {"method": "r²SCAN+rVV10", "program": "dft", "energy_above_hull_meV_per_atom": 6, "magnetic_order": "none"}, "notes_on_the_results": {"notes": ["Since the unshifted direct gap with the coupling is so narrow, none of the figures in these notes is given as a value.", "Every transition is moved up by 0.16 eV, which without the coupling would make the least direct gap 0.74 eV, as in HSE06. The coupling narrows r²SCAN's least direct gap by 0.55 eV, to 0.04 eV, which the shift makes 0.20 eV. It narrows r²SCAN's band gap by 0.55 eV, and the same change turns the 0.74 eV in HSE06 into 0.20 eV.", "Averaged over polarisations, absorption reaches 1 per μm (10⁴ cm⁻¹) at 0.36 eV, which is 0.17 eV above the band gap of 0.20 eV, and 10 per μm at 1.06 eV. At 589 nm (2.10 eV) it is 56 per μm.", "Some polarisation reaches 1 per μm at 0.33 eV, and at 0.59 eV all of them do, a spread of 0.26 eV. By axis, it is first reached at 0.33 eV across c and 0.59 eV along c.", "Up to 7 eV, the mean ε₂ has a peak of 29 at 2.7 eV.", "With the ions held, the mean permittivity is 25.42 in the static limit, for a long-wave index of 5.04 and a birefringence of 0.533. At 589 nm the mean refractive index is 5.04 (5.06 across c and 5.03 along c), with a birefringence of 0.036. That photon's energy lies above the direct gap, so the index there is the real part of a complex one, and can change fast with the wavelength. The mean index doesn't rise from 656 nm to 486, where it is 5.14 and 4.47, so it has no Abbe number.", "Sunlight (AM1.5G) offers 69.0 mA/cm² above the band gap of 0.20 eV, of which a film 500 nm thick on a mirror, with no reflection at its front, absorbs 67.2. With only the radiative loss of a perfect absorber with that gap, the film's efficiency would be 1.4%.", "Without the coupling, by the same functional and shift, absorption would reach 1 per μm at 1.13 eV, which is 0.39 eV above its band gap of 0.74 eV; the spread between polarisations would be 0.08 eV; at 589 nm the absorption would be 29 per μm and the index 5.65; the film's efficiency would be 19.6%.", "Local fields would lower the index and the absorption most for light polarised perpendicular to its layers. The shift exceeds the unshifted direct gap with the coupling, so the strength of the absorption near the edge is uncertain. With the coupling the unshifted direct gap is under 0.15 eV. In this sum one k-point at so narrow a gap stands for its whole cell of the mesh, or is missed, so the absorption near the edge and the permittivity can be out several times over."], "on_the_method": {"known_error": "Our tests don't cover a spectrum that fails its checks."}}, "run_times": {"this_property": ["r²SCAN single point, 2 runs (12 atoms): 9 s (36 k-points) and 15 s (144 k-points) on 4 vCPUs (AMD EPYC).", "r²SCAN single point with band energies (12 atoms, 144 k-points, bands at 72 k-points): 14 s on 16 vCPUs (AMD EPYC).", "r²SCAN single point with band energies (12 atoms, 144 k-points, bands at 8 k-points): 16 s on 4 vCPUs (AMD EPYC).", "HSE06 single point with band energies (12 atoms, 98 k-points, bands at 7 k-points): 91 s on 16 vCPUs (AMD EPYC).", "r²SCAN+SOC single point with band energies (12 atoms, 98 k-points, with a search for the band edges over many further k-points): 20 s on 16 vCPUs (AMD EPYC).", "r²SCAN+SOC ground state and band symmetries (12 atoms, 72 k-points): 67 s on 16 vCPUs (AMD EPYC).", "r²SCAN+SOC single point with independent-particle optics (12 atoms, 144 k-points, 3,888-point k-mesh for the optics, 124 empty bands): 71 min on 32 vCPUs (AMD EPYC).", "r²SCAN single point with independent-particle optics (12 atoms, 144 k-points, 3,888-point k-mesh for the optics, 62 empty bands): 4.9 min on 16 vCPUs (AMD EPYC).", "r²SCAN single point with independent-particle optics (12 atoms, 144 k-points, 62 empty bands): 7.6 min on 4 vCPUs (AMD EPYC).", "Together these used 40 vCPU-hours."]}}